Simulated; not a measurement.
{"formula": "La3CoO6", "space_group": "Cmc2_1", "property": "piezoelectric response", "method": {"name": "r²SCAN+U (U = 2.3 eV on Co), from the Berry phases and stresses of strained cells, the Born charges and the vibrations at Γ, at 0 K, with those charges from Berry phases, and with the electronic permittivity in HSE06, in its magnetic order", "program": "dft", "known_error": "In our tests of r²SCAN on three crystals like wurtzite, d₃₃ was 2 to 20% from the measured one, and a soft crystal's coefficients, or those whose electrons' and atoms' parts largely cancel, can be much further off; none of those tests was on a magnet."}, "notes": ["Perturbation theory here doesn't take r²SCAN with spin, so the electronic permittivity, on which k² and g rest in part, is HSE06's. In our tests HSE06's electronic permittivity was 5% below the measured one in MnO, and 7 to 25% below PBEsol+U's in four oxides.", "The coefficients are the independent ones of one domain, in Voigt's notation, with x along a and y in the plane of a and b. e is for a held strain, and d for a free crystal. Both change sign in the inverted crystal.", "The remaining notes are on the crystal's structure and ground state.", "In our tests on oxides, the gap in r²SCAN with a U missed measured ones by 0.5 eV on average, and was about as often too wide as too narrow.", "r²SCAN+U can choose the wrong magnetic order, or give one to a crystal that really has none."], "caution": "Some of these results are doubtful; see the notes after them.", "values": {"largest_longitudinal_e_C_per_m2": 0.38, "largest_longitudinal_d_pC_per_N": 2.0, "largest_shear_d_pC_per_N": 2.8, "size_of_hydrostatic_d_pC_per_N": 3.4, "largest_longitudinal_g_mV_m_per_N": 12.7, "largest_thickness_coupling_k2_percent": 0.4, "largest_shear_thickness_coupling_k2_percent": 0.2, "largest_clamped_film_e31f_C_per_m2": 0.37, "largest_harvesting_figure_GPa": 0.83, "e_C_per_m2": {"e15": 0.1, "e24": -0.12, "e31": -0.33, "e32": -0.49, "e33": -0.33}, "d_pC_per_N": {"d15": 2.7, "d24": -2.8, "d31": -0.8, "d32": -2.3, "d33": -0.3}, "elastic_constants_GPa": {"C11": 179, "C12": 69.3, "C13": 87.9, "C22": 178, "C23": 83.1, "C33": 227, "C44": 41.4, "C55": 38.0, "C66": 33.6}}, "structure": {"cell": {"a": 9.418, "b": 11.808, "c": 5.691}, "sites": [["La", "4a", 0, 0.1055, 0], ["La", "8b", 0.1972, 0.3898, 0.0411], ["Co", "4a", 0, 0.3144, 0.5754], ["O", "4a", 0, 0.2847, 0.2601], ["O", "4a", 0, 0.4524, 0.7223], ["O", "8b", 0.1514, 0.2403, 0.7472], ["O", "8b", 0.1593, 0.012, 0.2746]], "relaxed_in": "r²SCAN+U (U = 2.3 eV on Co)", "starting_structure": "a calculated one from the Open Quantum Materials Database"}, "ground_state": {"method": "r²SCAN+U", "program": "dft", "energy_above_hull_meV_per_atom": 9, "magnetic_order": "ferromagnetic"}, "notes_on_the_results": {"notes": ["The longitudinal e is largest in size along (x, y, z) = (0.00, 0.62, 0.78), at −0.38 C/m². Of that, 0.00 comes from the electrons with the atoms held, and −0.38 from the atoms' shifts, to which the vibration at 151 cm⁻¹ (54% O, 23% La and 23% Co, by kinetic energy) gives −0.29.", "A plate's most nearly longitudinal thickness vibration has a coupling k² of up to 0.4%, with the plate's normal along (x, y, z) = (0.00, 0.71, 0.70). Along it, the static permittivity with the cell held is 18.2, and the stiffness against stretching is 184 GPa. A shear thickness vibration's k² is up to 0.2%, with the normal along b. Its motion is along (x, y, z) = (0.00, 0.00, 1.00), with an e of 0.12 C/m² in size and a stiffness at zero field of 41.4 GPa. The static permittivity along that normal is 17.9.", "In a film that its substrate holds in the plane, the transverse coefficient e₃₁,f, which is the charge on its faces for a stretch in the plane, is up to 0.37 C/m² in size, with the film's normal along c. With that normal, e₃₁,f is −0.37 C/m² for a stretch along (x, y, z) = (0.00, 1.00, 0.00), against −0.20 for one across that. Of the −0.37, −0.33 comes from the electrons with the atoms held, and −0.04 from the atoms' shifts. The harvesting figure e₃₁,f²/ε is up to 0.83 GPa, with the normal along c, where the film's relative permittivity is 18.6.", "In size, the largest longitudinal d is 2.0 pC/N, along (x, y, z) = (0.00, 0.80, 0.59). The largest voltage coefficient g of a plate with electrodes on its faces, which is d over the free crystal's permittivity, both along its normal, is 12.7 mV m/N, along (x, y, z) = (0.00, 0.81, 0.59). The largest shear coefficient of any cut is 2.8 pC/N in size, with the field along b, and the shear in a plane that contains the field. The hydrostatic coefficient, which is the polarisation that an equal pressure on all sides gives, is 3.4 pC/N in size. For a field along the polar axis, in whichever sense gives the larger result, the least of the three principal strain coefficients is 0.3 pC/N. That is no further from zero than its error of 0.8 pC/N, so its sign isn't settled.", "For comparison, the crystal was relaxed again and calculated wholly in PBEsol, with a U of 3.32 eV on Co. Its volume there is 2.5% smaller. Its gap on the k-mesh is then 1.50 eV. That gives a largest longitudinal e of 0.40 C/m² and d of 2.2 pC/N. That relaxation, and any run in PBEsol with phonons or Berry phases, count in this record's times, but not in its values."]}, "run_times": {"this_property": ["r²SCAN+U finite-difference Γ-point phonons with their ground state (20 atoms, 54 k-points, spin-polarised): 27 min on 16 vCPUs (AMD EPYC).", "r²SCAN+U single point with Berry-phase polarisation, 42 runs (20 atoms, spin-polarised): from 31 s (80 k-points) to 2.7 min (150 k-points) on 16 vCPUs (Intel Xeon), summing to 46 min.", "HSE06 single point (20 atoms, 3×3×3 k-mesh, spin-polarised): 5.3 min on 16 vCPUs (Intel Xeon).", "HSE06 DFPT permittivity and Born charges with their ground state (20 atoms, 3×3×3 k-mesh, further k-points of its own for the field's response, spin-polarised): 7.9 min on 32 vCPUs (Intel Xeon).", "PBEsol+U single point, 5 runs (20 atoms, spin-polarised): from 14 s (16 k-points, light settings) to 65 s (120 k-points) on 4 vCPUs (AMD EPYC), summing to 2.3 min.", "PBEsol+U search for the lowest filling of the orbitals, 2 runs (20 atoms, 8 k-points, spin-polarised, light settings): 13 to 50 s each on 4 vCPUs (AMD EPYC).", "PBEsol+U relaxation (20 atoms, 32 k-points, spin-polarised, 7 steps): 25 s on 16 vCPUs (AMD EPYC).", "PBEsol+U single point with band energies, 2 runs (20 atoms, 120 k-points, spin-polarised): 26 s (bands at 13 k-points) and 37 s (bands at 57 k-points) on 16 vCPUs (AMD EPYC).", "PBEsol+U DFPT Γ-point phonons, permittivity and Born charges with their ground state (20 atoms, 90 k-points, spin-polarised): 1.9 h on 16 vCPUs (Intel Xeon).", "PBEsol+U single point with Berry-phase polarisation, 7 runs (20 atoms, 150 k-points, spin-polarised): 28 to 76 s each on 16 vCPUs (Intel Xeon), summing to 6.7 min.", "Together these used 58 vCPU-hours."]}}